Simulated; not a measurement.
{"material": "Ni(001) on CaSnO₃(001) (orthorhombic perovskite structure)", "family": "metal films on oxides and halides", "design": {"metal": "Ni(001)", "substrate": "CaSnO3(001)"}, "interface": "Ni(001) on CaSnO₃(001) (orthorhombic perovskite structure)", "metal_structure": "fcc", "model": "A clean film on a clean face, at 0 K. It is strained to a common cell with at least six of its atoms to a layer, and never to a smaller one or a multiple of that, even where the two lattices match, so it usually meets the face at many different sites. The work of adhesion is the work to part them, or twice the metal's surface energy if that is less. The contact angle follows from it by the Young–Dupré equation.", "method": "r²SCAN+rVV10 with PAW at 450 eV, in the DFT code. The learned potential PET-MAD searched for the face's reconstruction and the film's placing, and DFT relaxed the lowest that it found, with the ceramic's lower half held and the film's outer layers rigid. There is no dipole correction. Each material's crystal and surface energy, and an insulator's band edges, were calculated once beforehand, and aren't among this design's timed runs.", "check_against_measurements": {"summary": "The work of adhesion was compared with published wetting, mostly read at second hand (Harding 1970, Ogino 1973, Li 1992, Gladkikh 2015, and others). Nearly all is of liquid drops, whose works were divided by 0.78, the median ratio of the liquids' measured tensions to the calculated surface energies. On 46 pairs, changes were 0.73 J/m² off, against 0.84 for predicting none, but changes of substrate alone were no better than predicting none, and Fe, Co and Ni on silica came out about 1 J/m² too low. So the least change is supported only for a change of metal. A single contact angle, fitted to all pairs, does better, at 0.60. Pairs that reacted in the laboratory were left out, though some are allowed here, such as Ti on MgO. The angle was not scored, and the height and the barrier are unchecked. Three pairs that were found later, on Y₂O₃ and BaTiO₃, were missed by 0.4 to 0.6 J/m², and leave those figures nearly as they are. Only 16 of the listed crystals were compared, so the rest are unchecked, as are films of Sb, Bi and compounds.", "properties": {"work of adhesion": {"bar": "missed, with an error in a change of 0.73 J/m² where at most 0.45 was allowed, and 73% of signs right where 80% were needed", "least_change_taken_as_resolved": "0.8 J/m²"}}, "failed": {"a work of adhesion's change between two substrates": "an error in a change of 0.68 J/m², against a bar of 0.45 and 0.60 for predicting no change"}}, "warnings": ["A barrier below about 1 eV may be no barrier at all, since r²SCAN's Fermi level stops near its own conduction edge, which lies up to 0.8 eV below HSE06's.", "The pair was screened for reactions by a potential with no spin, which can miss this metal's."], "work_of_adhesion_J_per_m2": 2.18, "work_to_part_J_per_m2": 2.18, "work_to_part_before_sides_relax_J_per_m2": 3.57, "work_to_part_by_PET_MAD_J_per_m2": 1.81, "given_back_as_sides_relax_J_per_m2": {"film": 0.09, "ceramic": 1.3}, "contact_angle_degrees": 105, "metal_surface_energy_J_per_m2": 2.91, "ceramic_surface_energy_mean_of_both_faces_J_per_m2": 1.63, "first_layer_above_highest_ceramic_atom_angstrom": 1.11, "first_layer_to_nearest_ceramic_atom": {"Ni–O": {"least_angstrom": 1.85, "mean_angstrom": 2.27, "film_atoms": 15, "film_atoms_near_the_least": 11, "near_means_within_angstrom": 0.35}, "Ni–Ca": {"least_angstrom": 2.8, "mean_angstrom": 3.31, "film_atoms": 15, "film_atoms_near_the_least": 6, "near_means_within_angstrom": 0.35}, "Ni–Sn": {"least_angstrom": 2.55, "mean_angstrom": 3.14, "film_atoms": 15, "film_atoms_near_the_least": 6, "near_means_within_angstrom": 0.35}}, "in_the_top_angstrom_of_a_cell_of_the_bare_face": "3 O, 2 Ca and 2 Sn", "area_angstrom2": 89.2, "film_principal_strains": [0.0346, -0.0427], "angle_as_laid_between_film_shortest_in_plane_bond_and_face_shortest_repeat_degrees": 24.8, "k_mesh": [5, 2, 1], "electron_barrier_with_HSE06_edges_eV": 0.85, "ceramic_HSE06_gap_on_its_mesh_eV": 4.28, "barrier_range_over_the_middle_atoms_eV": 0.87, "barrier_definition": "The bulk's HSE06 conduction edge, lined up on the electrostatic potential at the slab's middle atoms, less the slab's r²SCAN+rVV10 Fermi level. The range is the span of those atoms' line-ups. That span is between single sites of a thin, relaxed slab, and isn't the mean's error. In 173 test designs the innermost atoms alone moved the mean by at most about 0.25 eV.", "bulk_HSE06_and_r2SCAN_edges_seconds_on_16_CPUs": 194, "crystals": ["CaSnO₃ is indexed in Pnma, with a = 5.670 Å, b = 7.870 Å, c = 5.498 Å, as DFT relaxed it. It started from the Crystallography Open Database's entry 9015404, which PET-MAD relaxed first."], "structure_relaxed_by_PET_MAD": {"cell_angstrom": [[5.67, 0.0, 0.0], [0.0, 15.74, 0.0], [0.0, 0.0, 27.92]], "elements": ["O", "O", "O", "O", "O", "O", "Ca", "Ca", "Sn", "Sn", "Sn", "Sn", "Ca", "Ca", "O", "O", "O", "O", "O", "O", "O", "O", "O", "O", "O", "O", "Ca", "Ca", "Sn", "Sn", "Sn", "Sn", "Ca", "Ca", "O", "O", "O", "O", "O", "O", "O", "O", "O", "O", "O", "O", "Ca", "Ca", "Sn", "Sn", "Sn", "Sn", "Ca", "Ca", "O", "O", "O", "O", "O", "O", "O", "O", "O", "O", "O", "O", "Ca", "Ca", "Sn", "Sn", "Sn", "Sn", "Ca", "Ca", "O", "O", "O", "O", "O", "O", "Ni", "Ni", "Ni", "Ni", "Ni", "Ni", "Ni", "Ni", "Ni", "Ni", "Ni", "Ni", "Ni", "Ni", "Ni", "Ni", "Ni", "Ni", "Ni", "Ni", "Ni", "Ni", "Ni", "Ni", "Ni", "Ni", "Ni", "Ni", "Ni", "Ni", "Ni", "Ni", "Ni", "Ni", "Ni", "Ni", "Ni", "Ni", "Ni", "Ni", "Ni", "Ni", "Ni", "Ni", "Ni", "Ni", "Ni", "Ni", "Ni", "Ni", "Ni", "Ni", "Ni", "Ni", "Ni", "Ni", "Ni", "Ni", "Ni", "Ni"], "positions_angstrom": [[4.706, 3.852, 5.5], [4.706, 11.722, 5.5], [4.706, 0.076, 5.5], [4.706, 7.945, 5.5], [2.537, 5.898, 5.722], [2.537, 13.768, 5.722], [0.12, 1.964, 6.239], [0.12, 9.834, 6.239], [3.008, 15.654, 6.45], [3.008, 7.784, 6.45], [3.008, 4.014, 6.45], [3.008, 11.884, 6.45], [0.145, 5.899, 5.983], [0.145, 13.769, 5.983], [2.511, 1.964, 6.548], [2.511, 9.834, 6.548], [1.186, 4.284, 7.424], [1.186, 12.154, 7.424], [1.186, 7.514, 7.425], [1.186, 15.384, 7.425], [3.879, 4.288, 8.237], [3.879, 12.158, 8.237], [3.878, 7.512, 8.238], [3.878, 15.382, 8.238], [5.418, 1.965, 8.521], [5.418, 9.835, 8.521], [2.519, 5.899, 9.153], [2.519, 13.769, 9.153], [0.018, 0.006, 9.113], [0.018, 7.876, 9.113], [0.017, 3.926, 9.112], [0.017, 11.796, 9.112], [3.108, 1.966, 9.19], [3.108, 9.836, 9.19], [0.235, 5.901, 9.661], [0.235, 13.771, 9.661], [1.697, 3.507, 10.229], [1.697, 11.377, 10.229], [1.697, 0.428, 10.229], [1.697, 8.298, 10.229], [4.546, 3.5, 10.807], [4.593, 11.414, 10.857], [4.603, 0.367, 10.877], [4.575, 8.296, 10.835], [3.077, 5.914, 11.386], [3.055, 13.774, 11.417], [0.308, 2.016, 11.785], [0.325, 9.82, 11.791], [2.86, 0.01, 11.904], [2.879, 7.875, 11.905], [2.86, 3.941, 11.885], [2.873, 11.792, 11.893], [5.436, 5.919, 11.977], [5.445, 13.808, 11.958], [2.62, 1.963, 12.408], [2.637, 9.843, 12.439], [1.147, 4.343, 12.975], [1.202, 12.261, 13.057], [1.213, 7.46, 13.087], [1.236, 15.323, 13.199], [4.059, 4.344, 13.551], [4.03, 12.162, 13.625], [4.064, 7.496, 13.599], [4.004, 15.328, 13.622], [5.431, 1.958, 14.014], [5.567, 9.84, 14.082], [2.6, 5.853, 14.493], [2.589, 13.731, 14.505], [-0.048, 15.786, 14.78], [0.08, 7.899, 14.777], [0.036, 3.871, 14.73], [0.063, 11.762, 14.709], [3.115, 1.951, 14.565], [3.169, 9.808, 14.611], [6.01, 5.884, 15.27], [5.954, 13.748, 15.327], [1.975, 3.669, 15.43], [1.997, 11.549, 15.743], [2.46, 0.294, 16.23], [2.152, 8.073, 15.754], [7.514, 3.88, 17.22], [5.204, 2.889, 17.179], [8.664, 1.81, 17.363], [6.256, 5.97, 17.153], [9.726, 4.943, 17.247], [7.445, 9.125, 17.249], [5.168, 8.134, 17.218], [8.637, 7.08, 17.166], [6.364, 11.224, 17.134], [9.829, 10.219, 17.332], [7.567, 14.463, 17.279], [5.219, 13.378, 17.076], [8.675, 12.284, 17.158], [6.393, 16.558, 17.103], [9.826, 15.511, 17.091], [9.207, 3.39, 18.963], [6.911, 2.341, 18.96], [4.719, 1.291, 18.942], [8.044, 5.491, 18.917], [5.802, 4.446, 18.945], [9.19, 8.634, 18.971], [6.889, 7.546, 18.946], [4.619, 6.529, 18.929], [8.065, 10.736, 18.943], [5.822, 9.695, 18.963], [9.241, 13.876, 18.9], [6.962, 12.86, 18.902], [4.718, 11.831, 18.916], [8.076, 15.971, 19.031], [5.781, 14.931, 18.907], [7.502, 3.915, 20.687], [5.234, 2.866, 20.687], [8.636, 1.816, 20.687], [6.368, 6.014, 20.687], [9.77, 4.964, 20.687], [7.502, 9.162, 20.687], [5.234, 8.112, 20.687], [8.636, 7.063, 20.687], [6.368, 11.26, 20.687], [9.77, 10.211, 20.687], [7.502, 14.408, 20.687], [5.234, 13.359, 20.687], [8.636, 12.31, 20.687], [6.368, 16.507, 20.687], [9.77, 15.458, 20.687], [9.203, 3.39, 22.42], [6.935, 2.341, 22.42], [4.667, 1.292, 22.42], [8.069, 5.489, 22.42], [5.801, 4.44, 22.42], [9.203, 8.637, 22.42], [6.935, 7.588, 22.42], [4.667, 6.538, 22.42], [8.069, 10.736, 22.42], [5.801, 9.686, 22.42], [9.203, 13.884, 22.42], [6.935, 12.834, 22.42], [4.667, 11.785, 22.42], [8.069, 15.982, 22.42], [5.801, 14.933, 22.42]]}, "structure_relaxed_by_DFT": {"cell_angstrom": [[5.67, 0.0, 0.0], [0.0, 15.74, 0.0], [0.0, 0.0, 27.92]], "elements": ["O", "O", "O", "O", "O", "O", "Ca", "Ca", "Sn", "Sn", "Sn", "Sn", "Ca", "Ca", "O", "O", "O", "O", "O", "O", "O", "O", "O", "O", "O", "O", "Ca", "Ca", "Sn", "Sn", "Sn", "Sn", "Ca", "Ca", "O", "O", "O", "O", "O", "O", "O", "O", "O", "O", "O", "O", "Ca", "Ca", "Sn", "Sn", "Sn", "Sn", "Ca", "Ca", "O", "O", "O", "O", "O", "O", "O", "O", "O", "O", "O", "O", "Ca", "Ca", "Sn", "Sn", "Sn", "Sn", "Ca", "Ca", "O", "O", "O", "O", "O", "O", "Ni", "Ni", "Ni", "Ni", "Ni", "Ni", "Ni", "Ni", "Ni", "Ni", "Ni", "Ni", "Ni", "Ni", "Ni", "Ni", "Ni", "Ni", "Ni", "Ni", "Ni", "Ni", "Ni", "Ni", "Ni", "Ni", "Ni", "Ni", "Ni", "Ni", "Ni", "Ni", "Ni", "Ni", "Ni", "Ni", "Ni", "Ni", "Ni", "Ni", "Ni", "Ni", "Ni", "Ni", "Ni", "Ni", "Ni", "Ni", "Ni", "Ni", "Ni", "Ni", "Ni", "Ni", "Ni", "Ni", "Ni", "Ni", "Ni", "Ni"], "positions_angstrom": [[4.706, 3.852, 5.5], [4.706, 11.722, 5.5], [4.706, 0.076, 5.5], [4.706, 7.945, 5.5], [2.537, 5.898, 5.722], [2.537, 13.768, 5.722], [0.12, 1.964, 6.239], [0.12, 9.834, 6.239], [3.008, 15.654, 6.45], [3.008, 7.784, 6.45], [3.008, 4.014, 6.45], [3.008, 11.884, 6.45], [0.145, 5.899, 5.983], [0.145, 13.769, 5.983], [2.511, 1.964, 6.548], [2.511, 9.834, 6.548], [1.186, 4.284, 7.424], [1.186, 12.154, 7.424], [1.186, 7.514, 7.425], [1.186, 15.384, 7.425], [3.879, 4.288, 8.237], [3.879, 12.158, 8.237], [3.878, 7.512, 8.238], [3.878, 15.382, 8.238], [5.418, 1.965, 8.521], [5.418, 9.835, 8.521], [2.519, 5.899, 9.153], [2.519, 13.769, 9.153], [0.018, 0.006, 9.113], [0.018, 7.876, 9.113], [0.017, 3.926, 9.112], [0.017, 11.796, 9.112], [3.108, 1.966, 9.19], [3.108, 9.836, 9.19], [0.235, 5.901, 9.661], [0.235, 13.771, 9.661], [1.697, 3.507, 10.229], [1.697, 11.377, 10.229], [1.697, 0.428, 10.229], [1.697, 8.298, 10.229], [4.537, 3.476, 10.774], [4.589, 11.391, 10.829], [4.603, 0.389, 10.848], [4.565, 8.322, 10.802], [3.103, 5.916, 11.352], [3.08, 13.776, 11.376], [0.334, 2.026, 11.778], [0.34, 9.812, 11.801], [2.88, 0.007, 11.893], [2.892, 7.875, 11.896], [2.877, 3.945, 11.878], [2.894, 11.8, 11.888], [5.438, 5.924, 12.018], [5.452, 13.811, 11.98], [2.644, 1.96, 12.385], [2.655, 9.853, 12.421], [1.168, 4.338, 12.935], [1.235, 12.277, 13.028], [1.216, 7.486, 13.031], [1.264, 15.32, 13.154], [4.088, 4.353, 13.508], [4.098, 12.226, 13.573], [4.088, 7.488, 13.551], [4.067, 15.293, 13.561], [5.464, 1.954, 13.973], [5.556, 9.859, 14.051], [2.612, 5.85, 14.473], [2.63, 13.741, 14.466], [-0.01, 15.79, 14.762], [0.11, 7.906, 14.777], [0.065, 3.859, 14.737], [0.11, 11.776, 14.706], [3.149, 1.971, 14.542], [3.204, 9.767, 14.593], [6.032, 5.876, 15.19], [6.12, 13.778, 15.366], [2.016, 3.668, 15.397], [1.995, 11.456, 15.682], [2.426, 0.303, 16.081], [2.158, 8.054, 15.679], [7.479, 3.886, 17.221], [5.169, 2.884, 17.189], [8.615, 1.807, 17.334], [6.245, 6.003, 17.133], [9.723, 4.95, 17.249], [7.449, 9.133, 17.224], [5.167, 8.151, 17.242], [8.651, 7.064, 17.147], [6.336, 11.218, 17.165], [9.818, 10.227, 17.335], [7.496, 14.427, 17.176], [5.129, 13.327, 17.068], [8.644, 12.277, 17.135], [6.34, 16.55, 17.144], [9.78, 15.491, 17.094], [9.173, 3.38, 18.954], [6.887, 2.344, 18.958], [4.68, 1.289, 18.929], [8.036, 5.494, 18.913], [5.781, 4.449, 18.933], [9.177, 8.64, 18.952], [6.884, 7.558, 18.929], [4.613, 6.536, 18.926], [8.056, 10.736, 18.936], [5.816, 9.69, 18.974], [9.177, 13.873, 18.892], [6.928, 12.855, 18.894], [4.69, 11.822, 18.931], [8.03, 15.955, 18.981], [5.733, 14.915, 18.887], [7.479, 3.915, 20.697], [5.21, 2.866, 20.697], [8.613, 1.816, 20.697], [6.344, 6.014, 20.697], [9.747, 4.964, 20.697], [7.479, 9.162, 20.697], [5.21, 8.112, 20.697], [8.613, 7.063, 20.697], [6.344, 11.26, 20.697], [9.747, 10.211, 20.697], [7.479, 14.408, 20.697], [5.21, 13.359, 20.697], [8.613, 12.31, 20.697], [6.344, 16.507, 20.697], [9.747, 15.458, 20.697], [9.18, 3.39, 22.43], [6.912, 2.341, 22.43], [4.644, 1.292, 22.43], [8.046, 5.489, 22.43], [5.778, 4.44, 22.43], [9.18, 8.637, 22.43], [6.912, 7.588, 22.43], [4.644, 6.538, 22.43], [8.046, 10.736, 22.43], [5.778, 9.686, 22.43], [9.18, 13.884, 22.43], [6.912, 12.834, 22.43], [4.644, 11.785, 22.43], [8.046, 15.982, 22.43], [5.778, 14.933, 22.43]]}, "notes_on_the_results": {"warnings": ["The ceramic's top, from which the height is taken, is at its highest O, and 0.54 Å above the bare face's. Of the atoms in its outer 1 Å, 3 of 6 O have risen by 0.14 to 0.54 Å, 4 of 4 Sn have risen by 0.11 to 0.19 Å, 2 of 6 O have sunk by 0.13 to 0.14 Å and 4 of 4 Ca have sunk by 0.21 to 0.59 Å. The rest have kept their heights within 0.1 Å."]}, "run_times": ["search of a film's placings with PET-MAD (140 atoms): 152 s on 16 vCPUs (AMD EPYC).", "r²SCAN+rVV10 relaxation of a slab (140 atoms): 580 s on 60 vCPUs (Intel Xeon).", "r²SCAN+rVV10 relaxation of a slab, 4 runs (60 to 80 atoms): 151 to 769 s each on 16 vCPUs (AMD EPYC, Intel Xeon).", "r²SCAN+rVV10 levels of a slab (140 atoms): 296 s on 60 vCPUs (Intel Xeon)."]}